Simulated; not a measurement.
{"formula": "Rh", "space_group": "P6_3/mmc", "property": "relaxed structure and formation energy", "method": {"name": "r²SCAN", "program": "dft", "known_error": "On elements in our tests, it missed measured volumes by 1.5% on average. Its competing phases and elements may have used one too. Put on one zero, their energies agreed within 0.13 meV per atom in nine of ten, but about one magnetic run in fifty ended in another state."}, "notes": ["A learned potential took the relaxation's first steps, and DFT finished it. No distortion of lower symmetry was looked for, except any that an order of spins or orbitals brings, so the crystal may be unstable against one.", "The hull is built from a list of measured and predicted phases of these elements, in the same method. Most of those were relaxed by a learned potential and then loosely by DFT, which in a few left the potential's cell as it was.", "In our tests the cohesive energies of 22 transition metals missed by 0.4 eV per atom on average, and a compound carries its elements' errors in proportion.", "The states at the Fermi level are averaged over about 0.1 eV.", "The formation energy is relative to fcc Rh.", "The relaxed crystal is itself among the listed phases, one from the Materials Project."], "structure": {"cell": {"a": 2.701, "c": 4.356}, "sites": [["Rh", "2c", "1/3", "2/3", 0.25]], "relaxed_in": "r²SCAN", "before_relaxation": {"source": "a calculated one from the Alexandria database", "space_group": "P6_3/mmc", "cell": {"a": 2.725, "c": 4.424}, "sites": [["Rh", "2c", "1/3", "2/3", 0.25]]}}, "values": {"formation_energy_eV_per_atom": 0.046, "energy_above_hull_meV_per_atom": 46, "cohesive_energy_eV_per_atom": 5.39, "band_gap_eV": 0.0, "states_at_fermi_level_per_eV_per_atom": 1.57, "unenhanced_sommerfeld_coefficient_mJ_per_K2_per_mol_of_atoms": 3.7, "density_g_per_cm3": 12.42, "volume_Å3_per_atom": 13.76, "magnetic_order": "none", "dimensions_of_bonding": 3, "is_polar": false, "nearest_neighbours_Å": {"Rh–Rh": 2.68}, "neighbours": {"Rh": "12 Rh (6 at 2.68 and 6 at 2.70 Å) [anticuboctahedron]"}}, "measured": ["Measured on Rh (fcc, Fm-3m): Sommerfeld coefficient 4.9 mJ/(K²·mol of atoms).", "Measured on Rh (Fm-3m): Sommerfeld coefficient 4.9 mJ/(K²·mol of atoms) (from 1.2 to 2.0 K data).", "Measured on Rh (Fm-3m): band gap 0 eV (a metal, no gap).", "Measured on Rh (Fm-3m): cohesive energy 556 kJ/mol, or 5.76 eV per atom (enthalpy of atomization).", "Measured on Rh (Fm-3m): cohesive energy 133 kcal/mol (298 K).", "Measured on Rh (Fm-3m): cohesive energy 554 kJ/mol (0 K).", "Measured on Rh (Fm-3m): density 12.44 g/cm³ (at STP).", "Measured on Rh (Fm-3m): density 12500 kg/m³ (293 K).", "Measured on Rh (fcc, Fm-3m): density 12.4 g/cm³ (293 K).", "Measured on Rh (Fm-3m): volume 13.75 Å³/atom (diffraction)."], "notes_on_the_results": {"notes": ["Another structure of this formula, a measured one (COD 9008482) in space group Fm-3m, lies 46 meV per atom below the crystal. That structure has a formation energy of 0.000 eV per atom and 13.7 Å³ per atom, and is listed with 1 atom in its primitive cell. On its own mesh of k-points, that structure's gap is zero in r²SCAN.", "No lower state came from starting with parallel or opposed spins."]}, "run_times": {"relaxation_and_ground_state": ["The learned potential PET-MAD, first guess at the structure, which DFT may not use (2 atoms): 12 s on 4 vCPUs (AMD EPYC).", "r²SCAN single point, 6 runs: from 6 s (2 atoms, 2,560 k-points, light settings) to 12 s (4 atoms, 1,280 k-points, spin-polarised, light settings) on 4 vCPUs (AMD EPYC), summing to 59 s.", "r²SCAN relaxation, 2 runs (2 atoms, 6 steps): 11 s (3,888 k-points) and 18 s (8,640 k-points) on 4 vCPUs (AMD EPYC).", "r²SCAN single point with band energies (2 atoms, 2,025 k-points, bands at 502 k-points): 10 s on 4 vCPUs (AMD EPYC).", "Together these used 7.3 vCPU-minutes."]}}